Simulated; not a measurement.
{"formula": "BiAlGeO5", "space_group": "C2/c", "property": "band gap under pressure", "method": {"name": "r²SCAN, from cells of slightly less and more volume with the shape and atoms relaxed, at 0 K", "program": "dft", "known_error": "In our tests of r²SCAN on nine mostly stiff crystals without moments, the gap's dE/d ln V was on average 1.0 eV from the measured one and its dE/dP 7 meV per GPa, though a soft crystal's error per GPa can be many times that."}, "notes": ["The slopes leave out spin–orbit coupling, which can change them.", "The remaining notes are on the crystal's structure and ground state.", "With spin–orbit coupling a gap in r²SCAN is usually too narrow, so it needn't be nearer the real one than the gap without."], "caution": "Some of these results are doubtful; see the notes after them.", "structure": {"cell": {"a": 6.626, "b": 8.868, "c": 6.948, "beta": 112.59}, "sites": [["Bi", "4e", 0, 0.3092, 0.25], ["Al", "4a", 0, 0, 0], ["Ge", "4e", 0, 0.6778, 0.25], ["O", "4e", 0, 0.0676, 0.25], ["O", "8f", 0.1051, 0.205, 0.6029], ["O", "8f", 0.2002, 0.4322, 0.9319]], "relaxed_in": "r²SCAN", "starting_structure": "a calculated one from the Alexandria database"}, "values": {"gap_slope_with_pressure_meV_per_GPa": null, "gap_slope_with_log_volume_eV": null, "least_direct_gap_slope_with_log_volume_eV": null, "hydrostatic_bulk_modulus_GPa": 133}, "ground_state": {"method": "r²SCAN", "program": "dft", "energy_above_hull_meV_per_atom": 38, "band_gap_eV": 2.96, "band_gap_with_spin_orbit_eV": 2.58, "magnetic_order": "none"}, "notes_on_the_results": {"notes": ["With 2% less and more volume (steps of 0.02 in ln V), and the shape and atoms relaxed, the pressure changes by +2.77 and −2.54 GPa, which is a bulk modulus of 133 GPa. Each 1% of volume changes a by 0.45%, b by 0.28% and c by 0.42%, and the angles too.", "The r²SCAN gap changes by +29 meV when squeezed and by −19 meV when stretched. Those make no single slope. The squeezed side alone gives a dE/d ln V of −1.47 eV and the stretched side −0.96, and neither counts as a result.", "The least direct gap changes by +31 meV when squeezed and by −20 meV when stretched. Those make no single slope. The squeezed side alone gives a dE/d ln V of −1.57 eV and the stretched side −1.00, and neither counts as a result.", "Its elastic constants didn't settle whether the structure is mechanically stable, and these results are for it with its symmetry kept.", "The remaining notes are on the crystal's structure and ground state.", "Another structure of this formula, one built by analogy with a form of YAlGeO₅, in space group Pbam, lies 25 meV per atom below the crystal.", "Without spin–orbit coupling, a wide gap in r²SCAN of an oxide of Bi is typically within about 10% of the measured edge of absorption."]}, "run_times": {"this_property": ["r²SCAN relaxation in a fixed cell, 7 runs (16 atoms, 245 k-points): from 10 s (2 steps) to 25 s (5 steps) on 16 vCPUs (AMD EPYC), summing to 2.0 min.", "r²SCAN single point with band energies, 3 runs (16 atoms, 48 k-points): from 14 s (bands at 57 k-points) to 19 s (bands at 54 k-points) on 4 vCPUs (AMD EPYC), summing to 51 s.", "Together these used 35 vCPU-minutes."]}}